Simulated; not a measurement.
{"formula": "K2HgPaI6", "space_group": "R3", "property": "effective masses", "method": {"name": "r²SCAN+rVV10 without spin–orbit coupling or phonons, as the bare bands' conductivity masses, averaged over each edge's carriers at 300 K", "program": "The DFT code and BoltzTraP2 26.3.1"}, "notes": ["A carrier's mass is the harmonic mean over directions.", "The distance to the next band is the least at one k-point, among the states within 0.1 eV of the edge.", "A density-of-states mass is that of one band with both spins which would hold as many carriers.", "The moments are held in their order, which a real crystal may have lost at 300 K. Another order, even of nearly the same energy, can halve or double a heavy mass.", "Values are capped at 50 mₑ. A heavier mass is only rough, and the interpolation's noise can make it far too light.", "In reality an actinide's 5f bands are much changed by spin–orbit coupling and by correlation, which are left out, so the figures for any edge that is made of them are only a rough guide.", "Coordinates of k are in the reciprocal axes of the conventional cell.", "The remaining notes are on the crystal's structure and ground state.", "Few compounds of Pa have been made, so a missing competing phase is likelier than usual.", "A partly filled 5f shell has several states in r²SCAN, and a calculation can end in one that is up to 0.1 eV per atom above the lowest, with another gap and another ranking of the magnetic orders.", "r²SCAN puts the filled 5f levels of protactinium too high and the empty ones too low, so the real gap may be much wider than r²SCAN's, as it was by 1.5 to 2 eV in our tests of three dioxides.", "With spin–orbit coupling a gap in r²SCAN+rVV10 is usually too narrow, so it needn't be nearer the real one than the gap without.", "r²SCAN+rVV10 can choose the wrong magnetic order, or give one to a crystal that really has none."], "caution": "Some of these results are doubtful; see the notes after them.", "structure": {"cell": {"a": 8.271, "c": 24.49}, "sites": [["K", "3a", 0, 0, 0], ["K", "3a", 0, 0, 0.4768], ["Hg", "3a", 0, 0, 0.1522], ["Pa", "3a", 0, 0, 0.6514], ["I", "9b", 0.0254, 0.7141, 0.5792], ["I", "9b", 0.0571, 0.3531, 0.3908]], "relaxed_in": "r²SCAN+rVV10", "starting_structure": "a calculated one from the Alexandria database"}, "values": {"electron_mass_mₑ": 17, "electron_masses_by_direction_mₑ": {"in the ab plane": 19, "along c": 14}, "electron_density_of_states_mass_mₑ": 11, "effective_density_of_conduction_states_at_300_K_per_cm3": 9e+20, "conduction_bottom_at": "zone-boundary point k = (0, 0.5, 1)", "distance_to_the_next_conduction_band_of_its_spin_eV": 0.01, "distance_to_the_conduction_bottom_of_the_other_spin_eV": 0.51, "hole_mass_mₑ": "over 50", "hole_masses_by_direction_mₑ": {"in the ab plane": "over 50", "along c": "over 50"}, "hole_density_of_states_mass_mₑ": 18, "effective_density_of_valence_states_at_300_K_per_cm3": 1.9e+21, "valence_top_at": "zone-boundary point k = (0, 0, 1.5)", "distance_to_the_next_valence_band_of_its_spin_eV": 1.03, "distance_to_the_valence_top_of_the_other_spin_eV": 1.01}, "ground_state": {"method": "r²SCAN+rVV10", "program": "dft", "energy_above_hull_meV_per_atom": 96, "magnetic_order": "ferromagnetic", "kind_of_order_is_decided_in_this_method": false}, "notes_on_the_results": {"notes": ["The valence band comes within 0.02 eV of its top at the zone-boundary point k = (0, 0.5, 1) too.", "Holes, whose edge lies at the zone-boundary point k = (0, 0, 1.5): 5800 mₑ in the ab plane and over 100000 along c, with a harmonic mean of 8600. Their band comes within 0.02 eV of that edge at the zone-boundary point k = (0, 0.5, 1), where the gap counts as direct. Their density-of-states mass, that of one band with both spins which would hold as many carriers as all their valleys do, is 17.7 mₑ. At the edge's own wavevector, the next band of its spin lies 1.05 eV lower. Among the states within 0.1 eV of the edge, that vertical distance falls to about 1.03 eV. The other spin's edge lies about 1.01 eV lower.", "HSE06 puts a band edge in another valley, so the masses may differ from these.", "HSE06 puts the valence top in the other spin, so the holes' masses may differ from these.", "The gap of these bands, 1.15 eV, is well under HSE06's, 3.11, so their edges may be other states than the real ones, or have other shapes.", "The remaining notes are on the crystal's structure and ground state.", "The ground state's moments on protactinium are the spins alone, without the orbital moments that spin–orbit coupling brings. The real moments on protactinium, and their order, may be quite different, or they may vanish.", "The magnetic order is undecided, since the lowest states are too close to rank with confidence. The spins lie 8.3 Å or more apart and hardly couple, so they would be paramagnetic at all but the lowest temperatures."], "on_the_method": {"known_error": "We have no test on magnets or on bands as narrow as its electrons' and holes', whose masses depend strongly on the functional, and whose real carriers often hop as small polarons."}}, "run_times": {"this_property": ["r²SCAN+rVV10 single point with band energies, 4 runs (10 atoms, 98 k-points, spin-polarised): from 32 s (bands at 19 k-points) to 4.9 min (bands at 320 k-points) on 16 vCPUs (Intel Xeon), summing to 9.8 min.", "BoltzTraP2, band interpolation and Boltzmann transport (10 atoms, 5 bands, 89 irreducible k-points): 3 s on 4 vCPUs (Intel Xeon).", "Together these used 2.6 vCPU-hours."]}}